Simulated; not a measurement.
{"formula": "Hf2Co2Ir2ZnIn", "space_group": "P-4m2", "property": "altermagnetism and spin splitting", "method": {"name": "r²SCAN", "program": "dft", "known_error": "Its classing of a given order agreed with a second analysis for all 137 antiferromagnets in our tests, so it is as sure as the calculated order and structure."}, "notes": ["In the calculated order, spins are opposed in half of the Co–Co pairs at 4.37 Å and in all at 4.44 Å. The real crystal's pattern can be another.", "The values leave out spin–orbit coupling.", "The remaining notes are on the crystal's structure and ground state.", "r²SCAN puts the magnetic metals Cr, Fe and Co too low in energy beside many of their compounds, so one that has been made can seem unstable, most of all where that element is among its competing phases.", "r²SCAN can give a metal moments that are too large, or that the real one lacks, and can choose the wrong order."], "caution": "Some of these results are doubtful; see the notes after them.", "structure": {"cell": {"a": 4.437, "c": 6.301}, "sites": [["Hf", "1a", 0, 0, 0], ["Hf", "1c", 0.5, 0.5, 0.5], ["Co", "2g", 0, 0.5, 0.2409], ["Ir", "2g", 0, 0.5, 0.7568], ["Zn", "1b", 0.5, 0.5, 0], ["In", "1d", 0, 0, 0.5]], "relaxed_in": "r²SCAN", "starting_structure": "a calculated one from the Open Quantum Materials Database"}, "values": {"is_altermagnet": false, "largest_spin_moment_within_a_sphere_μB": 1.4, "best_other_order_less_best_altermagnet_meV_per_magnetic_atom": -1.7}, "ground_state": {"method": "r²SCAN", "program": "dft", "energy_above_hull_meV_per_atom": 38, "magnetic_order": "antiferromagnetic"}, "notes_on_the_results": {"notes": ["It isn't an altermagnet, since a translation takes one spin's atoms to the other's, which makes the two spins' bands the same at every k-point. Of the orders that were searched, the best altermagnet lies within 4 meV per Co of it, which is too close to rank. That compares the best order of each sort on the structure and k-points of the search's rougher runs, and so leaves out what each gains by relaxing. The two oppose about the same shares of the near pairs of spins, so a list of orders by those shares may show them as one."]}}